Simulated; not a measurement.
{"formula": "Se2Cl2", "space_group": "P2_1/c", "property": "effective masses", "method": {"name": "r²SCAN+rVV10 without spin–orbit coupling or phonons, as the bare bands' conductivity masses, averaged over each edge's carriers at 300 K", "program": "The DFT code and BoltzTraP2 26.3.1"}, "notes": ["A carrier's mass is the harmonic mean over directions.", "The distance to the next band is the least at one k-point, among the states within 0.1 eV of the edge.", "Coordinates of k are in the reciprocal axes of the conventional cell.", "The remaining notes are on the crystal's structure and ground state.", "In a crystal of molecules, the gap in r²SCAN+rVV10 was typically 35 to 45% narrower than by G₀W₀ in our tests."], "caution": "Some of these results are doubtful; see the notes after them.", "values": {"electron_mass_mₑ": 1.5, "electron_masses_by_direction_mₑ": {"at 10° from [10−1]": 0.62, "along b": 5.3, "at 22° from the normal to the ab plane": 5.4}, "electron_density_of_states_mass_mₑ": 4.2, "effective_density_of_conduction_states_at_300_K_per_cm3": 2.1e+20, "conduction_bottom_at": "near k = (0.07, 0, −0.41)", "distance_to_the_next_conduction_band_eV": 0.0, "hole_mass_mₑ": 3.8, "hole_masses_by_direction_mₑ": {"at 9° from c": 1.7, "at 9° from the normal to the bc plane": 6.0, "along b": 18}, "hole_density_of_states_mass_mₑ": 5.9, "effective_density_of_valence_states_at_300_K_per_cm3": 3.6e+20, "valence_top_at": "near k = (0.44, 0, −0.44)", "distance_to_the_next_valence_band_eV": 0.0}, "structure": {"cell": {"a": 7.07, "b": 13.672, "c": 4.781, "beta": 95.64}, "sites": [["Se", "4e", 0.0996, 0.1418, 0.4204], ["Se", "4e", 0.2963, 0.0477, 0.6937], ["Cl", "4e", 0.169, 0.6461, 0.8629], ["Cl", "4e", 0.4474, 0.1498, 0.0121]], "relaxed_in": "r²SCAN+rVV10", "starting_structure": "a measured one from the Crystallography Open Database"}, "ground_state": {"method": "r²SCAN+rVV10", "program": "dft", "energy_above_hull_meV_per_atom": 41, "magnetic_order": "none"}, "notes_on_the_results": {"on_the_method": {"known_error": "We have no test on crystals of molecules or on bands as narrow as its holes', whose masses depend strongly on the functional, and whose real carriers often hop as small polarons."}}, "run_times": {"this_property": ["r²SCAN+rVV10 single point with band energies, 6 runs (16 atoms, 20 k-points): from 12 s (bands at 46 k-points) to 32 s (bands at 320 k-points) on 16 vCPUs (AMD EPYC), summing to 2.4 min.", "r²SCAN+rVV10 single point with band energies (16 atoms, 20 k-points, bands at 2 k-points): 11 s on 4 vCPUs (AMD EPYC).", "BoltzTraP2, band interpolation and Boltzmann transport (16 atoms, 12 bands, 733 irreducible k-points): 48 s on 4 vCPUs (AMD EPYC).", "Together these used 42 vCPU-minutes."]}}